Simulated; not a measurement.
{"material": "amorphous Zn₅₆Sn₂₄Ga₂₀ oxide", "nominal_atomic_percent": {"Ga": 8.55, "O": 57.26, "Sn": 10.26, "Zn": 23.93}, "how_its_cells_were_made": "The learned potential PET-MAD-S 1.6 cooled 6 melts of about 98 atoms (starting temperature 3200 to 3600 K) at 69 to 230 K/ps, with its pressure corrected to DFT's, to 45% of their starting temperature, and then to 300 K in a few ps. VASP, in r²SCAN+rVV10 without spin, then relaxed each glass's atoms and volume at 0 K. Springs kept the hot anions from pairing. So fast a quench leaves more disorder than a real glass has, and the composition may really crystallise or unmix.", "cell": "Number 1 of 6. One cell's values scatter about the glass's.", "atoms_in_the_cell": {"Ga": 8, "O": 55, "Sn": 10, "Zn": 23}, "structure": {"method": "A learned potential's quench, last relaxed in r²SCAN+rVV10 by our DFT code.", "cubic_cell_side_angstrom": 10.587, "positions_angstrom": {"Ga": [[5.86, 0.33, 4.16], [6.7, 6.32, 9.42], [8.8, 6.91, 0.4], [0.67, 8.0, 9.02], [4.22, 8.57, 2.57], [7.41, 5.96, 6.07], [3.97, 2.86, 3.78], [4.8, 5.86, 4.24]], "O": [[7.95, 4.3, 5.54], [2.25, 3.15, 3.19], [0.06, 5.17, 3.39], [6.44, 5.5, 7.78], [8.44, 5.53, 9.8], [8.35, 0.83, 7.95], [7.36, 1.34, 4.82], [2.81, 4.96, 0.09], [0.49, 1.42, 8.76], [4.82, 7.11, 9.83], [5.99, 10.15, 9.07], [5.8, 2.61, 7.57], [9.8, 9.75, 5.18], [5.16, 4.04, 4.69], [8.82, 10.54, 10.35], [5.99, 5.16, 0.14], [2.21, 8.76, 9.66], [3.51, 0.35, 8.65], [5.34, 0.06, 5.94], [7.59, 7.9, 9.75], [5.36, 6.79, 2.69], [7.46, 2.72, 10.05], [0.78, 10.26, 0.84], [2.99, 7.26, 1.78], [0.95, 6.31, 8.29], [8.66, 0.34, 2.63], [8.31, 7.17, 4.59], [9.32, 3.48, 8.33], [9.02, 6.31, 6.95], [4.89, 2.17, 0.14], [5.77, 6.76, 5.55], [0.28, 8.49, 2.8], [3.39, 5.04, 7.3], [7.57, 8.79, 6.89], [3.03, 6.05, 4.58], [3.08, 9.42, 3.7], [10.21, 2.64, 0.82], [8.26, 8.2, 1.71], [4.34, 9.48, 0.87], [4.32, 8.3, 7.46], [0.93, 4.19, 6.07], [9.7, 2.87, 3.78], [8.75, 5.75, 1.86], [1.8, 10.12, 6.24], [10.04, 8.98, 8.0], [5.82, 9.25, 3.47], [7.47, 3.32, 2.42], [4.53, 4.14, 2.03], [4.97, 1.49, 3.03], [0.81, 0.67, 3.7], [0.68, 7.54, 5.47], [10.44, 7.76, 0.09], [3.35, 2.16, 5.53], [10.39, 1.67, 5.99], [2.51, 1.51, 0.79]], "Sn": [[4.26, 9.06, 9.36], [9.57, 9.65, 1.46], [7.91, 9.59, 8.76], [9.38, 0.97, 4.34], [6.23, 3.36, 0.93], [9.25, 1.86, 9.67], [9.42, 3.93, 2.13], [1.27, 9.31, 4.46], [9.38, 8.08, 6.16], [4.33, 6.01, 0.96]], "Zn": [[6.98, 3.26, 4.3], [3.49, 0.3, 6.57], [9.84, 4.33, 5.16], [9.79, 5.39, 8.47], [7.1, 7.85, 3.2], [4.34, 3.48, 6.61], [1.9, 5.02, 3.51], [0.99, 1.39, 1.92], [7.31, 3.72, 8.27], [1.61, 8.43, 1.12], [5.74, 8.74, 6.21], [1.46, 2.21, 4.92], [0.19, 0.12, 7.17], [1.75, 6.0, 6.18], [5.2, 1.38, 9.0], [2.49, 5.34, 8.92], [9.8, 6.91, 3.23], [3.1, 3.25, 0.82], [0.33, 2.92, 7.38], [4.22, 0.72, 1.35], [6.87, 1.16, 6.75], [4.67, 6.44, 7.35], [1.87, 0.44, 9.82]]}}, "density": {"method": "The volume that VASP's r²SCAN+rVV10 gave after the learned potential's quench.", "known_error": "It was 4% from the measured density (root mean square) in 45 oxide glasses and dense films.", "g_per_cm3": 5.78}, "thermal_conductivity": {"method": "Calculated by the harmonic theory of Allen and Feldman, in r²SCAN+rVV10 without spin, by our plane-wave PAW DFT code. That relaxed the cell's atoms again at its volume, to 0.003 eV/Å, and found its force constants by perturbation theory, at 500 eV and Γ. They were interpolated to 4×4×4 wavevectors, with the long-ranged forces of the Born charges. A mode's diffusivity sums its couplings to the others by the heat flux, and we gave that sum's delta function a Gaussian's standard deviation of 1 meV, which is four spacings of the lower half of the modes. The modes have Bose–Einstein statistics, and the structure is frozen at every temperature. Anharmonicity, the long free paths of sound waves, any electrons' heat and a film's interfaces are left out.", "known_error": "It usually reads low, and it failed its check on films. For about 55 bulk oxide glasses at room temperature, it gave a median 0.8 of the measured value, and 0.65 to 1.1 for eight in ten. About a quarter of those were measured as diffusivities, which we multiplied by our own heat capacities. For 19 oxide and nitride films the median was 0.8 too, but that range was 0.5 to 1.6, and it predicted the changes between one laboratory's films no better than assuming none. In–Zn and In–Ga–Zn oxides read 0.45 to 0.75, and no oxide of Hf or Zr could be checked. Other temperatures are nearly unchecked, and the cold values can be much lower still, as Si₃N₄'s was at 100 K.", "at_300_k_w_per_m_k": 0.79, "along_x_y_and_z_at_300_k_w_per_m_k": [0.755, 0.808, 0.807], "by_temperature_w_per_m_k": {"100 K": 0.465, "150 K": 0.6, "200 K": 0.689, "250 K": 0.749, "300 K": 0.79, "400 K": 0.84, "500 K": 0.867, "600 K": 0.883}}, "dielectric_response": {"method": "Perturbation theory in r²SCAN+rVV10 by our DFT code, on a shifted 2×2×2 mesh, with the ions' part from the harmonic modes at Γ. One soft mode can dominate that part in a cell.", "known_error": "These weren't themselves checked against measurements. In 356 oxide cells both constants were a median 2% above those of a method in VASP, whose static constant erred by about 25% against measured oxides. That one was 1.6 to 1.8 times too high for five of nine films with much La or Zr, and only 0.4 to 0.6 of the four highest measured constants, those of Nb₂O₅, SrTa₂O₆, LaLuO₃ and a bismuth borate.", "electronic_dielectric_constant": 4.01, "static_dielectric_constant": 15.6, "mean_born_charges_e": {"Ga": 2.94, "O": -2.04, "Sn": 3.96, "Zn": 2.14}}, "notes_on_the_results": {"remarks": ["1 of the 6 melts showed Bragg peaks at first, and ended amorphous only when cooled again, faster."]}, "run_times": ["r²SCAN+rVV10 relaxation, perturbation theory with a field and Allen–Feldman sums in our DFT code (96 atoms): 552 s on 16 vCPUs (AMD EPYC)."]}